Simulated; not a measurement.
{"material": "Si₀.₉₀₆₂₅Ge₀.₀₉₃₇₅/Si₀.₆₅₆₂₅Ge₀.₃₄₃₇₅ on Si(001)", "family": "junctions of silicon, germanium and tin", "design": {"substrate": "Si", "face": "001", "first": "Si0.90625Ge0.09375", "second": "Si0.65625Ge0.34375"}, "junction": "Si₀.₉₀₆₂₅Ge₀.₀₉₃₇₅/Si₀.₆₅₆₂₅Ge₀.₃₄₃₇₅ on Si(001)", "substrate": "Si", "face": "001", "method": "VASP. Each layer is strained to the substrate's lattice and relaxed in r²SCAN+rVV10. Its band edges are HSE06's, plus the shift that spin–orbit coupling gives the valence edge in r²SCAN. A superlattice of the two, relaxed in r²SCAN, lines them up. An alloy's conduction edge is the centre of its lowest unfolded valley. Its valence edge comes from the centre of its cell's three top levels, split again by the standard three-band formula, with its parents' calculated splitting under this strain and the cell's own strength of spin–orbit coupling.", "check_against_measurements": {"summary": "Against 19 measured junctions on (001), the barrier for holes missed by 0.10 eV on average, which passed narrowly. Most were measured by only one laboratory each, 17 have pure silicon as one side, and only three differ in tin, by up to 10%. The four barriers for electrons all join silicon to alloys with at most 35% germanium, so those in germanium-rich or tin alloys are unchecked, as are junctions of germanium with its tin alloys, the (110) face and the gaps.", "properties": {"barrier for holes": {"bar": "met", "least_change_taken_as_resolved": "0.2 eV"}, "barrier for electrons": {"bar": "missed, with only four measured junctions against the six needed, though those were 0.05 eV off on average", "least_change_taken_as_resolved": "0.2 eV"}}}, "limits": "The atoms are at rest and the interfaces abrupt. Each layer is taken as coherent and uniform, whether or not it could be grown so. This method's gaps are mostly too small, by up to about 0.3 eV in cubic III–V compounds, 0.5 in cubic II–VI ones and 0.9 in ZnO, so it can close a narrow gap that is really open. Against the centre of the top levels in cells of 256 atoms, in r²SCAN without spin–orbit coupling, an alloy's valence edge was mostly within 0.04 eV, but up to 0.12 too low in alloys of very unlike anions, whose highest, partly localised level lay up to 0.18 above it. The small cell also mixes the valleys, so the conduction edge can lie 0.3 eV above the cell's lowest level, and is then uncertain by about 0.1.", "definition": "A barrier is the step in energy that a carrier meets in passing from the first layer into the second, as the mean of the superlattice's two interfaces. For electrons it is the second layer's conduction edge less the first's, and for holes the first layer's valence edge less the second's.", "barriers_eV": {"HSE06": {"electrons": 0.087, "holes": -0.236}, "HSE06 with spin–orbit coupling": {"electrons": 0.087, "holes": -0.258}}, "alignment_as_calculated": "of type II, with electrons in the first layer and holes in the second, whose edges lie 0.79 eV apart, though its smaller barrier is near enough to zero for the method's error to change the type", "first_layer": {"material": "Si0.90625Ge0.09375", "cell": "one special quasirandom structure of 32 atoms", "unstrained_a_by_Vegards_law_A": 5.452, "mean_strain_in_plane_percent": -0.37, "strain_along_growth_axis_percent": 0.22, "mean_tensile_stress_in_plane_GPa": -0.6, "mean_bond_lengths_A": {"Ge–Ge": 2.423, "Si–Ge": 2.382, "Si–Si": 2.351}, "band_gap_eV": {"HSE06": 1.071, "HSE06 with spin–orbit coupling": 1.046}, "HSE06_valleys_above_conduction_edge_eV": {"Δ": [0.0, 0.0, 0.05], "X": [0.09, 0.13, 0.15], "L": [1.01, 1.01, 1.02, 1.01], "Γ": [2.14]}, "splitting_of_top_two_valence_bands_from_its_parents_under_this_strain_eV": 0.025, "small_cells_own_highest_level_above_the_valence_edge_eV": 0.0, "structure_before_relaxing": {"cell_A": [[7.682, 0.0, 0.0], [0.0, 7.682, 0.0], [0.0, 0.0, 10.942]], "symbols": ["Si", "Si", "Si", "Si", "Si", "Si", "Si", "Si", "Si", "Si", "Si", "Si", "Si", "Si", "Si", "Si", "Si", "Si", "Si", "Si", "Si", "Si", "Ge", "Si", "Si", "Si", "Si", "Si", "Si", "Ge", "Si", "Ge"], "positions_A": [[0.0, 0.0, 0.684], [1.92, 0.0, 2.052], [1.92, 1.92, 3.419], [0.0, 1.92, 4.787], [0.0, 0.0, 6.155], [1.92, 0.0, 7.522], [1.92, 1.92, 8.89], [0.0, 1.92, 10.258], [0.0, 3.841, 0.684], [1.92, 3.841, 2.052], [1.92, 5.762, 3.419], [0.0, 5.762, 4.787], [0.0, 3.841, 6.155], [1.92, 3.841, 7.522], [1.92, 5.762, 8.89], [0.0, 5.762, 10.258], [3.841, 0.0, 0.684], [5.762, 0.0, 2.052], [5.762, 1.92, 3.419], [3.841, 1.92, 4.787], [3.841, 0.0, 6.155], [5.762, 0.0, 7.522], [5.762, 1.92, 8.89], [3.841, 1.92, 10.258], [3.841, 3.841, 0.684], [5.762, 3.841, 2.052], [5.762, 5.762, 3.419], [3.841, 5.762, 4.787], [3.841, 3.841, 6.155], [5.762, 3.841, 7.522], [5.762, 5.762, 8.89], [3.841, 5.762, 10.258]]}, "structure_after_relaxing": {"cell_A": [[7.682, 0.0, 0.0], [0.0, 7.682, 0.0], [0.0, 0.0, 10.928]], "symbols": ["Si", "Si", "Si", "Si", "Si", "Si", "Si", "Si", "Si", "Si", "Si", "Si", "Si", "Si", "Si", "Si", "Si", "Si", "Si", "Si", "Si", "Si", "Ge", "Si", "Si", "Si", "Si", "Si", "Si", "Ge", "Si", "Ge"], "positions_A": [[0.007, -0.002, 0.692], [1.917, 0.0, 2.059], [1.917, 1.917, 3.415], [0.004, 1.916, 4.776], [0.004, -0.001, 6.138], [1.917, 0.003, 7.509], [1.92, 1.92, 8.88], [0.028, 1.918, 10.27], [0.004, 3.845, 0.687], [1.917, 3.841, 2.059], [1.921, 5.765, 3.41], [0.007, 5.765, 4.77], [0.028, 3.84, 6.117], [1.917, 3.838, 7.508], [1.897, 5.762, 8.858], [0.005, 5.766, 10.248], [3.834, 0.02, 0.713], [5.765, 0.004, 2.054], [5.765, 1.921, 3.42], [3.837, 1.916, 4.777], [3.837, -0.004, 6.143], [5.765, -0.02, 7.489], [5.761, 1.895, 8.902], [3.812, 1.917, 10.271], [3.837, 3.821, 0.708], [5.765, 3.837, 2.054], [5.761, 5.761, 3.414], [3.834, 5.765, 4.771], [3.813, 3.844, 6.122], [5.765, 3.863, 7.487], [5.786, 5.786, 8.878], [3.838, 5.765, 10.249]]}}, "second_layer": {"material": "Si0.65625Ge0.34375", "cell": "one special quasirandom structure of 32 atoms", "unstrained_a_by_Vegards_law_A": 5.507, "mean_strain_in_plane_percent": -1.36, "strain_along_growth_axis_percent": 0.82, "mean_tensile_stress_in_plane_GPa": -2.2, "mean_bond_lengths_A": {"Ge–Ge": 2.421, "Si–Ge": 2.379, "Si–Si": 2.346}, "band_gap_eV": {"HSE06": 0.922, "HSE06 with spin–orbit coupling": 0.875}, "HSE06_valleys_above_conduction_edge_eV": {"Δ": [0.0, 0.0, 0.18], "X": [0.13, 0.13, 0.27], "L": [0.77, 0.76, 0.75, 0.77], "Γ": [2.11]}, "splitting_of_top_two_valence_bands_from_its_parents_under_this_strain_eV": 0.068, "small_cells_own_highest_level_above_the_valence_edge_eV": -0.002, "structure_before_relaxing": {"cell_A": [[7.682, 0.0, 0.0], [0.0, 7.682, 0.0], [0.0, 0.0, 11.157]], "symbols": ["Si", "Si", "Si", "Ge", "Si", "Si", "Si", "Si", "Ge", "Ge", "Ge", "Si", "Ge", "Si", "Si", "Si", "Si", "Ge", "Ge", "Si", "Si", "Si", "Si", "Ge", "Ge", "Si", "Ge", "Si", "Si", "Si", "Ge", "Si"], "positions_A": [[0.0, 0.0, 0.697], [1.92, 0.0, 2.092], [1.92, 1.92, 3.487], [0.0, 1.92, 4.881], [0.0, 0.0, 6.276], [1.92, 0.0, 7.67], [1.92, 1.92, 9.065], [0.0, 1.92, 10.46], [0.0, 3.841, 0.697], [1.92, 3.841, 2.092], [1.92, 5.762, 3.487], [0.0, 5.762, 4.881], [0.0, 3.841, 6.276], [1.92, 3.841, 7.67], [1.92, 5.762, 9.065], [0.0, 5.762, 10.46], [3.841, 0.0, 0.697], [5.762, 0.0, 2.092], [5.762, 1.92, 3.487], [3.841, 1.92, 4.881], [3.841, 0.0, 6.276], [5.762, 0.0, 7.67], [5.762, 1.92, 9.065], [3.841, 1.92, 10.46], [3.841, 3.841, 0.697], [5.762, 3.841, 2.092], [5.762, 5.762, 3.487], [3.841, 5.762, 4.881], [3.841, 3.841, 6.276], [5.762, 3.841, 7.67], [5.762, 5.762, 9.065], [3.841, 5.762, 10.46]]}, "structure_after_relaxing": {"cell_A": [[7.682, 0.0, 0.0], [0.0, 7.682, 0.0], [0.0, 0.0, 11.105]], "symbols": ["Si", "Si", "Si", "Ge", "Si", "Si", "Si", "Si", "Ge", "Ge", "Ge", "Si", "Ge", "Si", "Si", "Si", "Si", "Ge", "Ge", "Si", "Si", "Si", "Si", "Ge", "Ge", "Si", "Ge", "Si", "Si", "Si", "Ge", "Si"], "positions_A": [[0.033, 0.007, 0.662], [1.925, 0.021, 2.061], [1.949, 1.885, 3.474], [0.029, 1.89, 4.866], [0.002, -0.021, 6.277], [1.921, -0.007, 7.635], [1.9, 1.914, 8.992], [0.001, 1.896, 10.369], [-0.017, 3.835, 0.662], [1.92, 3.821, 2.112], [1.921, 5.802, 3.504], [0.0, 5.789, 4.894], [0.01, 3.862, 6.278], [1.944, 3.847, 7.666], [1.927, 5.768, 9.018], [0.028, 5.786, 10.396], [3.809, -0.02, 0.678], [5.759, -0.009, 2.031], [5.731, 1.934, 3.473], [3.812, 1.915, 4.888], [3.837, 0.006, 6.261], [5.761, 0.019, 7.609], [5.782, 1.905, 8.991], [3.841, 1.891, 10.373], [3.859, 3.864, 0.68], [5.763, 3.849, 2.083], [5.761, 5.748, 3.503], [3.841, 5.765, 4.915], [3.829, 3.833, 6.262], [5.737, 3.82, 7.64], [5.755, 5.775, 9.019], [3.813, 5.79, 10.401]]}}, "superlattice_before_relaxing": {"cell_A": [[7.682, 0.0, 0.0], [0.0, 7.682, 0.0], [0.0, 0.0, 33.049]], "symbols": ["Si", "Si", "Si", "Si", "Si", "Si", "Si", "Si", "Si", "Si", "Si", "Si", "Si", "Si", "Si", "Si", "Si", "Si", "Si", "Si", "Si", "Si", "Ge", "Si", "Si", "Si", "Si", "Si", "Si", "Ge", "Si", "Ge", "Si", "Si", "Si", "Si", "Si", "Si", "Si", "Si", "Si", "Si", "Si", "Si", "Si", "Si", "Si", "Si", "Si", "Si", "Si", "Ge", "Si", "Si", "Si", "Si", "Ge", "Ge", "Ge", "Si", "Ge", "Si", "Si", "Si", "Si", "Ge", "Ge", "Si", "Si", "Si", "Si", "Ge", "Ge", "Si", "Ge", "Si", "Si", "Si", "Ge", "Si", "Si", "Si", "Si", "Ge", "Ge", "Ge", "Ge", "Si", "Si", "Ge", "Ge", "Si", "Ge", "Si", "Ge", "Si"], "positions_A": [[0.007, 7.68, 0.692], [1.917, 0.0, 2.059], [1.917, 1.917, 3.415], [0.004, 1.916, 4.776], [0.004, 7.681, 6.138], [1.917, 0.003, 7.509], [1.92, 1.92, 8.88], [0.028, 1.918, 10.27], [0.004, 3.845, 0.687], [1.917, 3.841, 2.059], [1.921, 5.765, 3.41], [0.007, 5.765, 4.77], [0.028, 3.84, 6.117], [1.917, 3.838, 7.508], [1.897, 5.762, 8.858], [0.005, 5.766, 10.248], [3.834, 0.02, 0.713], [5.765, 0.004, 2.054], [5.765, 1.921, 3.42], [3.837, 1.916, 4.777], [3.837, 7.678, 6.143], [5.765, 7.662, 7.489], [5.761, 1.895, 8.902], [3.812, 1.917, 10.271], [3.837, 3.821, 0.708], [5.765, 3.837, 2.054], [5.761, 5.761, 3.414], [3.834, 5.765, 4.771], [3.813, 3.844, 6.122], [5.765, 3.863, 7.487], [5.786, 5.786, 8.878], [3.838, 5.765, 10.249], [0.007, 7.68, 11.62], [1.917, 0.0, 12.987], [1.917, 1.917, 14.343], [0.004, 1.916, 15.704], [0.004, 3.845, 11.615], [1.917, 3.841, 12.987], [1.921, 5.765, 14.338], [0.007, 5.765, 15.698], [3.834, 0.02, 11.641], [5.765, 0.004, 12.982], [5.765, 1.921, 14.348], [3.837, 1.916, 15.705], [3.837, 3.821, 11.636], [5.765, 3.837, 12.982], [5.761, 5.761, 14.342], [3.834, 5.765, 15.699], [0.033, 0.007, 17.054], [1.925, 0.021, 18.453], [1.949, 1.885, 19.866], [0.029, 1.89, 21.258], [0.002, 7.661, 22.669], [1.921, 7.675, 24.027], [1.9, 1.914, 25.384], [0.001, 1.896, 26.761], [7.665, 3.835, 17.054], [1.92, 3.821, 18.504], [1.921, 5.802, 19.896], [0.0, 5.789, 21.286], [0.01, 3.862, 22.67], [1.944, 3.847, 24.058], [1.927, 5.768, 25.41], [0.028, 5.786, 26.788], [3.809, 7.662, 17.07], [5.759, 7.673, 18.423], [5.731, 1.934, 19.865], [3.812, 1.915, 21.28], [3.837, 0.006, 22.653], [5.761, 0.019, 24.001], [5.782, 1.905, 25.383], [3.841, 1.891, 26.765], [3.859, 3.864, 17.072], [5.763, 3.849, 18.475], [5.761, 5.748, 19.895], [3.841, 5.765, 21.307], [3.829, 3.833, 22.654], [5.737, 3.82, 24.032], [5.755, 5.775, 25.411], [3.813, 5.79, 26.793], [0.033, 0.007, 28.158], [1.925, 0.021, 29.558], [1.949, 1.885, 30.971], [0.029, 1.89, 32.363], [7.665, 3.835, 28.159], [1.92, 3.821, 29.609], [1.921, 5.802, 31.001], [0.0, 5.789, 32.391], [3.809, 7.662, 28.175], [5.759, 7.673, 29.528], [5.731, 1.934, 30.969], [3.812, 1.915, 32.384], [3.859, 3.864, 28.176], [5.763, 3.849, 29.58], [5.761, 5.748, 31.0], [3.841, 5.765, 32.411]]}, "superlattice_after_relaxing": {"cell_A": [[7.682, 0.0, 0.0], [0.0, 7.682, 0.0], [0.0, 0.0, 33.049]], "symbols": ["Si", "Si", "Si", "Si", "Si", "Si", "Si", "Si", "Si", "Si", "Si", "Si", "Si", "Si", "Si", "Si", "Si", "Si", "Si", "Si", "Si", "Si", "Ge", "Si", "Si", "Si", "Si", "Si", "Si", "Ge", "Si", "Ge", "Si", "Si", "Si", "Si", "Si", "Si", "Si", "Si", "Si", "Si", "Si", "Si", "Si", "Si", "Si", "Si", "Si", "Si", "Si", "Ge", "Si", "Si", "Si", "Si", "Ge", "Ge", "Ge", "Si", "Ge", "Si", "Si", "Si", "Si", "Ge", "Ge", "Si", "Si", "Si", "Si", "Ge", "Ge", "Si", "Ge", "Si", "Si", "Si", "Ge", "Si", "Si", "Si", "Si", "Ge", "Ge", "Ge", "Ge", "Si", "Si", "Ge", "Ge", "Si", "Ge", "Si", "Ge", "Si"], "positions_A": [[-0.006, 7.663, 0.724], [1.926, -0.003, 2.056], [1.922, 1.914, 3.415], [0.004, 1.916, 4.771], [0.004, 7.681, 6.134], [1.916, 0.003, 7.507], [1.919, 1.921, 8.877], [0.029, 1.919, 10.266], [0.007, 3.856, 0.713], [1.925, 3.841, 2.065], [1.925, 5.765, 3.412], [0.008, 5.764, 4.768], [0.029, 3.839, 6.113], [1.916, 3.837, 7.506], [1.897, 5.761, 8.855], [0.005, 5.764, 10.243], [3.846, 0.003, 0.698], [5.754, 0.001, 2.072], [5.759, 1.923, 3.424], [3.836, 1.915, 4.781], [3.837, 7.678, 6.145], [5.766, 7.662, 7.487], [5.762, 1.894, 8.9], [3.812, 1.919, 10.269], [3.833, 3.836, 0.689], [5.756, 3.837, 2.054], [5.756, 5.756, 3.421], [3.833, 5.764, 4.777], [3.812, 3.843, 6.123], [5.766, 3.862, 7.484], [5.786, 5.785, 8.875], [3.837, 5.764, 10.245], [0.011, 7.679, 11.611], [1.915, 0.0, 12.985], [1.915, 1.922, 14.336], [-0.0, 1.898, 15.694], [0.002, 3.845, 11.611], [1.915, 3.842, 12.979], [1.917, 5.762, 14.333], [0.003, 5.787, 15.694], [3.83, 0.02, 11.634], [5.767, 0.004, 12.962], [5.767, 1.909, 14.333], [3.842, 1.901, 15.681], [3.839, 3.822, 11.635], [5.767, 3.838, 12.982], [5.765, 5.775, 14.329], [3.838, 5.786, 15.678], [0.028, 0.003, 17.074], [1.934, 0.019, 18.453], [1.953, 1.884, 19.869], [0.031, 1.889, 21.262], [0.003, 7.66, 22.672], [1.92, 7.675, 24.03], [1.9, 1.914, 25.384], [0.002, 1.896, 26.758], [7.66, 3.841, 17.077], [1.927, 3.825, 18.51], [1.927, 5.804, 19.902], [0.0, 5.79, 21.288], [0.011, 3.863, 22.673], [1.944, 3.847, 24.061], [1.927, 5.769, 25.411], [0.029, 5.786, 26.786], [3.814, 7.681, 17.051], [5.751, 7.677, 18.432], [5.728, 1.933, 19.876], [3.811, 1.916, 21.289], [3.837, 0.007, 22.66], [5.761, 0.02, 24.003], [5.782, 1.906, 25.384], [3.84, 1.89, 26.765], [3.864, 3.846, 17.063], [5.756, 3.847, 18.489], [5.756, 5.75, 19.902], [3.84, 5.766, 21.317], [3.829, 3.834, 22.661], [5.738, 3.82, 24.034], [5.755, 5.776, 25.412], [3.812, 5.792, 26.793], [0.034, 0.008, 28.155], [1.92, 0.021, 29.562], [1.945, 1.887, 30.976], [0.022, 1.912, 32.377], [7.666, 3.834, 28.155], [1.919, 3.821, 29.609], [1.915, 5.799, 31.003], [-0.001, 5.766, 32.409], [3.809, 7.662, 28.179], [5.764, 7.673, 29.527], [5.735, 1.937, 30.963], [3.819, 1.914, 32.376], [3.858, 3.864, 28.176], [5.765, 3.851, 29.575], [5.767, 5.746, 30.999], [3.842, 5.766, 32.398]]}, "run_times": ["r²SCAN+rVV10 relaxation of a strained layer in VASP, 2 runs (32 atoms): 487 to 1,036 s each on 16 vCPUs (AMD EPYC).", "r²SCAN and HSE06 levels of a strained layer in VASP, 2 runs (32 atoms): 764 to 1,057 s each on 16 vCPUs (AMD EPYC, Intel Xeon).", "r²SCAN levels of a strained layer, without and with spin–orbit coupling, in VASP, 2 runs (32 atoms): 536 to 632 s each on 16 vCPUs (Intel Xeon).", "r²SCAN relaxation of the superlattice in VASP (96 atoms): 576 s on 60 vCPUs (AMD EPYC)."]}